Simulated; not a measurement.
{"formula": "K2ZnSi4O10", "space_group": "P2_12_12_1", "property": "Bader charges", "method": {"name": "r²SCAN, with Bader's analysis of the density", "program": "our DFT code", "known_error": "In our tests on over 100 crystals, our DFT code's and VASP's mean charges of an element differed by 0.01 e in the median, and by about 0.3 e at most, in perchlorates, where our DFT code's match a calculation with all the electrons."}, "notes": ["Sites are numbered by element in the order of the structure's list, and are given only where an element's atoms differ by 0.05 e or more.", "A Bader charge is not an oxidation state: in a salt it's usually smaller, and in an alloy it also counts how the atoms share the space.", "Our own script averages the atoms' charges, and gives any maximum of the density on a bond between two like atoms of a non-metal or metalloid to those atoms.", "The remaining notes are on the crystal's structure and ground state.", "The gap in r²SCAN is typically 20 to 30% too narrow, by our tests."], "values": {"mean_charges_e": {"K": 0.89, "Zn": 1.34, "Si": 3.33, "O": -1.65}, "charges_of_unlike_sites_e": {"O1": -1.69, "O2": -1.57, "O3": -1.69, "O4": -1.58, "O5": -1.7, "O6": -1.7, "O7": -1.7, "O8": -1.7, "O9": -1.57, "O10": -1.57}, "mean_basin_volumes_Å3": {"K": 21.3, "Zn": 11.2, "Si": 2.8, "O": 18.1}}, "structure": {"cell": {"a": 7.066, "b": 10.053, "c": 14.055}, "sites": [["K", "4a", 0.0142, 0.1742, 0.1], ["K", "4a", 0.233, 0.4032, 0.62], ["Zn", "4a", 0.0174, 0.1951, 0.8557], ["Si", "4a", 0.0319, 0.9833, 0.5796], ["Si", "4a", 0.1738, 0.9005, 0.2285], ["Si", "4a", 0.2348, 0.0598, 0.402], ["Si", "4a", 0.2369, 0.3437, 0.3196], ["O", "4a", 0.0086, 0.3605, 0.3363], ["O", "4a", 0.0256, 0.831, 0.5501], ["O", "4a", 0.0821, 0.0792, 0.4886], ["O", "4a", 0.0911, 0.0338, 0.9273], ["O", "4a", 0.1051, 0.0021, 0.3133], ["O", "4a", 0.1729, 0.5331, 0.8808], ["O", "4a", 0.1918, 0.0082, 0.6609], ["O", "4a", 0.1923, 0.7919, 0.8729], ["O", "4a", 0.2161, 0.6525, 0.7092], ["O", "4a", 0.2272, 0.2299, 0.7688]], "relaxed_in": "r²SCAN", "starting_structure": "a measured one from the Crystallography Open Database"}, "ground_state": {"method": "r²SCAN", "program": "our DFT code", "energy_above_hull_meV_per_atom": 0, "magnetic_order": "none"}, "run_times": {"this_property": ["Our DFT code, r²SCAN single point with Bader charges (68 atoms, 54 k-points): 77 s on 16 vCPUs (AMD EPYC)."]}}